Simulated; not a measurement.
{"formula": "CuAs2O4", "space_group": "P4_2/mbc", "property": "the optical frequencies, with the atoms that move in each", "method": {"name": "lattice dynamics at Γ, starting from the crystal as relaxed in B3LYP", "program": "our DFT code", "as_run": ["Our DFT code calculated the vibrations at Γ by perturbation theory in B3LYP, for the relaxed crystal, in its magnetic order. The force constants come from a coarser k-mesh than usual, on which soft polar vibrations come out too soft."], "in_general": "The harmonic frequencies at the zone centre of the primitive cell are calculated in the ground state's own method and magnetic order, for a metal or an insulator. They leave out the longitudinal shift, anharmonicity and the rest of the zone, so they can't show that a crystal is stable. Against 15 or more crystals' measurements, r²SCAN's and HSE06's highest frequency was typically 2 or 3% off, more if soft. Our DFT code gives the force constants, or VASP the forces on displaced atoms, from which our own scripts take them. The scripts impose the crystal's symmetry and the acoustic sum rule, and find the modes."}, "notes": ["Our DFT code calculated the vibrations at Γ by perturbation theory in B3LYP, for the relaxed crystal, in its magnetic order. The force constants come from a coarser k-mesh than usual, on which soft polar vibrations come out too soft."], "caution": "Some of these results are doubtful; see the notes after them.", "structure": {"cell": {"a": 9.199, "c": 5.631}, "sites": [["Cu", "4d", 0, 0.5, 0.25], ["As", "8h", 0.1534, 0.2157, 0], ["O", "8g", 0.2201, 0.7201, 0.25], ["O", "8h", 0.1074, 0.4032, 0]], "relaxed_in": "B3LYP", "starting_structure": "a measured one from the Crystallography Open Database"}, "values": {"lowest_optical_vibration_at_Γ_in_cm⁻¹": null, "highest_vibration_at_Γ_without_the_longitudinal_shift_in_cm⁻¹": null}, "notes_on_the_results": {"notes": ["This tool's values are printed only as calculated, and are too unsure to count as results. It has a soft vibration that may be polar, which may need a finer k-mesh than is used for a cell of this size.", "Optical vibrations at Γ in cm⁻¹, each with the element that has the largest share of its kinetic energy: 21 (73% As), 39 (×2, 53% Cu), 45 (74% As), 45 (59% As), 47 (×2, 65% As), 52 (×2, 64% As), 63 (71% O), 74 (65% O), 100 (×2, 81% Cu), 108 (59% As), 115 (×2, 84% O), 116 (×2, 61% O), 119 (62% As), 125 (62% As), 125 (63% As), 160 (47% O), 166 (50% O), 168 (56% As), 181 (×2, 60% As), 181 (60% As), 190 (×2, 61% Cu), 224 (56% O), 234 (58% O), 249 (×2, 37% O), 251 (69% As), 258 (74% As), 267 (×2, 64% O), 270 (×2, 51% As), 307 (58% O), 327 (52% O), 360 (53% As), 368 (×2, 81% O), 373 (51% O), 396 (×2, 38% As), 408 (45% Cu), 414 (×2, 99% O), 419 (44% O), 424 (69% O), 431 (×2, 71% O), 439 (75% O), 469 (85% O), 470 (×2, 85% O), 470 (85% O), 479 (79% O), 489 (×2, 74% O), 513 (80% O), 518 (76% O), 518 (76% O), 572 (×2, 93% O), 576 (×2, 88% O), 580 (99% O), 584 (100% O), 628 (91% O), 636 (92% O), 714 (×2, 88% O), 755 (×2, 90% O), 766 (91% O), 784 (92% O), 791 (90% O), 805 (90% O). In a polar crystal these are the transverse frequencies.", "Each element's frequency in cm⁻¹, if one of its atoms moved in every primitive cell, all in step, with the other atoms held, as a root mean square over sites and directions: Cu 254, As 282 and O 472. The root mean square of all the frequencies at Γ, with the three acoustic ones as zero, is 399 cm⁻¹."]}, "run_times": {"this_calculation": ["Our DFT code, B3LYP DFPT Γ-point phonons with their ground state (28 atoms, 8 k-points, spin-polarised): 26 min on 32 vCPUs (AMD EPYC)."]}}